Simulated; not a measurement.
{"formula": "Sr2ZrTiO6", "space_group": "I4/m", "property": "relaxed structure and formation energy", "method": {"name": "r²SCAN", "program": "dft", "known_error": "On oxides and halides in our tests, it missed measured formation enthalpies by 0.07 eV per atom and volumes by 1% on average. Its competing phases and elements may have used any of our builds. Put on one zero, their energies agreed within 0.13 meV per atom in nine of ten, but about one magnetic run in fifty ended in another state."}, "notes": ["The hull is built from a list of measured and predicted phases of these elements, in the same method. Most of those were relaxed by a learned potential and then loosely by DFT, which in a few left the potential's cell as it was.", "In our tests the cohesive energies of 22 transition metals missed by 0.4 eV per atom on average, and a compound carries its elements' errors in proportion.", "A label such as O1 counts that element's sites, in the structure's order.", "In a wide-gap oxide of Ti, V, Nb, Ta, Mo or W, the gap in r²SCAN is typically 0 to 15% below the measured edge of absorption, by our tests."], "caution": "Some of these results are doubtful; see the notes after them.", "structure": {"cell": {"a": 5.642, "c": 8.105}, "sites": [["Sr", "4d", 0, 0.5, 0.25], ["Zr", "2a", 0, 0, 0], ["Ti", "2b", 0, 0, 0.5], ["O", "4e", 0, 0, 0.2571], ["O", "8h", 0.2148, 0.3005, 0]], "relaxed_in": "r²SCAN", "before_relaxation": {"source": "a calculated one from the Materials Project", "space_group": "I4/m", "cell": {"a": 5.72, "c": 8.172}, "sites": [["Sr", "4d", 0, 0.5, 0.25], ["Zr", "2a", 0, 0, 0], ["Ti", "2b", 0, 0, 0.5], ["O", "4e", 0, 0, 0.2577], ["O", "8h", 0.2219, 0.2947, 0]]}}, "values": {"formation_energy_eV_per_atom": -3.509, "energy_above_hull_meV_per_atom": 14, "cohesive_energy_eV_per_atom": 6.61, "band_gap_eV": 3.11, "gap_is_direct": false, "least_direct_gap_eV": 3.13, "density_g_per_cm3": 5.28, "volume_Å3_per_atom": 12.9, "magnetic_order": "none", "dimensions_of_bonding": 3, "is_polar": false, "nearest_neighbours_Å": {"Ti–O": 1.96, "Zr–O": 2.08, "Sr–O": 2.62}, "neighbours": {"Sr": "12 O (4 at 2.62, 4 at 2.82 and 4 at 3.09 Å) [distorted SrO₁₂ cuboctahedron]", "Zr": "6 O at 2.08 Å [ZrO₆ octahedron]", "Ti": "6 O (4 at 1.96 and 2 at 1.97 Å) [TiO₆ octahedron]", "O1": "1 Ti at 1.97 Å, 1 Zr at 2.08 Å (Ti–O–Zr 180°) and 4 Sr at 2.82 Å", "O2": "1 Ti at 1.96 Å, 1 Zr at 2.08 Å (Ti–O–Zr 161°) and 4 Sr (2 at 2.62 and 2 at 3.09 Å)"}, "shortest_distances_of_other_pairs_Å": {"Sr–Zr": 3.47, "Sr–Ti": 3.47, "Sr–Sr": 3.99, "Zr–Ti": 3.99}, "lowest_mixture_of_other_formulas": [{"formula": "SrTiO3", "space_group": "I4/mcm", "share_of_atoms": 0.5, "formation_energy_eV_per_atom": -3.454, "structure_is_from": "the Materials Project"}, {"formula": "SrZrO3", "space_group": "Pnma", "share_of_atoms": 0.5, "formation_energy_eV_per_atom": -3.592, "structure_is_from": "the Materials Project"}], "energy_above_that_mixture_meV_per_atom": 14}, "notes_on_the_results": {"notes": ["A learned potential took the relaxation's first steps, and DFT finished it. Its relaxation looked for no distortion of lower symmetry, except any that an order of spins or orbitals brings. A separate calculation of its harmonic phonons, in the same method, gave an imaginary mode. That may mean that the crystal would distort at 0 K. These values are for the structure as given.", "Through its 12 O, Sr shares faces with 6 Sr, 4 Zr and 4 Ti, and corners with 12 Sr. Through its 6 O, Zr shares faces with 8 Sr, and corners with 6 Ti. Through its 6 O, Ti shares faces with 8 Sr, and corners with 6 Zr.", "The formation energy is relative to fcc Sr (ferromagnetic in r²SCAN, unlike the real metal; the moments lower that metal by about 8 meV per Sr atom), ω-Zr (lower in r²SCAN than its usual form), ω-Ti (lower in r²SCAN than its usual form) and O₂ molecules.", "Another structure of this formula, one from the Materials Project in space group Fm-3m, lies 13 meV per atom above the crystal.", "The relaxed crystal is itself among the listed phases, one from the Materials Project, and the Materials Project or the COD lists a sample in its space group.", "No moments survive from a start with parallel spins.", "The band gap is indirect, from a point near k = (0.28, 0.28, 0) to Γ. The least direct gap lies at a point near k = (0.17, 0.17, 0). Here k is in the reciprocal axes of the conventional cell."]}, "run_times": {"relaxation_and_ground_state": ["The learned potential PET-MAD, first guess at the structure, which DFT may not use (10 atoms): 13 s on 4 vCPUs (AMD EPYC).", "r²SCAN single point, 2 runs (10 atoms): 9 s (4×4×4 k-mesh, spin-polarised) and 9 s (300 k-points) on 4 vCPUs (AMD EPYC).", "r²SCAN relaxation (10 atoms, 4×4×4 k-mesh, 5 steps): 9 s on 4 vCPUs (AMD EPYC).", "r²SCAN single point with band energies, 3 runs (10 atoms, 4×4×4 k-mesh): from 10 s (bands at 45 k-points) to 17 s (bands at 81 k-points) on 4 vCPUs (AMD EPYC), summing to 38 s.", "Together these used 5.2 vCPU-minutes."]}}